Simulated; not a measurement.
{"formula": "KCu2NbS4", "space_group": "Ama2", "property": "effective masses", "method": {"name": "r²SCAN without spin–orbit coupling or phonons, as the bare bands' conductivity masses, averaged over each edge's carriers at 300 K", "program": "The DFT code and BoltzTraP2 26.3.1", "known_error": "In our tests against HSE06 with spin–orbit coupling, r²SCAN's mean masses were 8% off for the electrons of 12 semiconductors and 13% off for the holes of nine, which were mostly too light."}, "notes": ["A carrier's mass is the harmonic mean over directions.", "The distance to the next band is the least at one k-point, among the states within 0.1 eV of the edge.", "Coordinates of k are in the reciprocal axes of the conventional cell.", "The remaining notes are on the crystal's structure and ground state.", "r²SCAN puts Cu's and Ag's filled d levels too high, so such a compound's gap is typically 0.6 to 1.1 eV too narrow, and can close."], "values": {"electron_mass_mₑ": 2.4, "electron_masses_by_direction_mₑ": {"along a": 1.4, "along c": 2.0, "along b": 26}, "electron_density_of_states_mass_mₑ": 4.9, "effective_density_of_conduction_states_at_300_K_per_cm3": 2.7e+20, "conduction_bottom_at": "near k = (0, 0, 0.47)", "distance_to_the_next_conduction_band_eV": 0.0, "hole_mass_mₑ": 1.7, "hole_masses_by_direction_mₑ": {"along a": 0.74, "along c": 4.1, "along b": 6.0}, "hole_density_of_states_mass_mₑ": 2.6, "effective_density_of_valence_states_at_300_K_per_cm3": 1e+20, "valence_top_at": "zone-boundary point k = (0, 1, 0)", "distance_to_the_next_valence_band_eV": 0.0}, "structure": {"cell": {"a": 7.448, "b": 18.413, "c": 5.502}, "sites": [["K", "4b", 0.25, 0.1787, 0], ["Cu", "4a", 0, 0, 0.272], ["Cu", "4b", 0.25, 0.3957, 0.2525], ["Nb", "4b", 0.25, 0.3887, 0.7524], ["S", "4b", 0.25, 0.2917, 0.4938], ["S", "4b", 0.25, 0.494, 0.5174], ["S", "8c", -0.0007, 0.1053, 0.4992]], "relaxed_in": "r²SCAN", "starting_structure": "a calculated one from the Materials Project"}, "ground_state": {"method": "r²SCAN", "program": "dft", "energy_above_hull_meV_per_atom": 0, "magnetic_order": "none"}, "run_times": {"this_property": ["r²SCAN single point with band energies, 5 runs (16 atoms, 24 k-points): from 11 s (bands at 37 k-points) to 45 s (bands at 320 k-points) on 16 vCPUs (AMD EPYC), summing to 2.7 min.", "BoltzTraP2, band interpolation and Boltzmann transport (16 atoms, 8 bands, 470 irreducible k-points): 6 s on 4 vCPUs (AMD EPYC).", "Together these used 44 vCPU-minutes."]}}